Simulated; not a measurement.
{"formula": "K2U2MoO10", "space_group": "P2_1/c", "property": "refractive index and optical absorption", "method": {"name": "r²SCAN by independent particles, moved to HSE06's gap, without excitons, local fields, phonons or spin–orbit coupling", "program": "dft", "known_error": "In our tests on 54 crystals with direct gaps over 1.2 eV, it missed the refractive index measured below the gap by 3% on average, while Abbe numbers were about a quarter too high, and absorption near the edge was often only half the measured."}, "notes": ["The onsets share the error of HSE06's gap.", "The remaining notes are on the crystal's structure and ground state.", "Where empty 5f levels set the gap, that in r²SCAN can be far narrower than a hybrid functional's, and we haven't tested it against measurement.", "With spin–orbit coupling a gap in r²SCAN is usually too narrow, so it needn't be nearer the real one than the gap without."], "caution": "Some of these results are doubtful; see the notes after them.", "values": {"refractive_index_at_long_wavelengths": 1.87, "electronic_permittivity": 3.5, "refractive_index_at_589_nm": 1.92, "refractive_index_at_589_nm_by_polarisation": {"at 6° from a": 1.91, "along b": 1.92, "nearly perpendicular to the ab plane": 1.93}, "birefringence_at_long_wavelengths": 0.008, "birefringence_at_589_nm": 0.027, "abbe_number": 24, "onset_of_direct_absorption_at_1_per_μm_eV": 3.84, "onset_above_band_gap_eV": 0.11, "onset_of_direct_absorption_at_10_per_μm_eV": 4.14, "direct_absorption_at_589_nm_per_μm": 0, "efficiency_of_an_ideal_solar_cell_0.5_μm_thick_by_direct_absorption_percent": 0.2}, "structure": {"cell": {"a": 8.111, "b": 16.088, "c": 8.324, "beta": 104.9}, "sites": [["K", "4e", 0.0685, 0.0496, 0.2745], ["K", "4e", 0.3173, 0.2389, 0.0735], ["U", "4e", 0.374, 0.5774, 0.5842], ["U", "4e", 0.3917, 0.5741, 0.1069], ["Mo", "4e", 0.139, 0.7393, 0.7906], ["O", "4e", 0.0706, 0.225, 0.2563], ["O", "4e", 0.1675, 0.6773, 0.6238], ["O", "4e", 0.1803, 0.6712, 0.9636], ["O", "4e", 0.186, 0.5131, 0.5077], ["O", "4e", 0.21, -0.005, 0.5906], ["O", "4e", 0.2809, 0.6731, 0.3231], ["O", "4e", 0.4051, 0.5354, 0.8541], ["O", "4e", 0.4346, 0.1488, 0.377], ["O", "4e", 0.4508, 0.1501, 0.8416], ["O", "4e", 0.4788, 0.5428, 0.3696]], "relaxed_in": "r²SCAN", "starting_structure": "a measured one from the Crystallography Open Database"}, "ground_state": {"method": "r²SCAN", "program": "dft", "energy_above_hull_meV_per_atom": 0, "magnetic_order": "none"}, "notes_on_the_results": {"notes": ["Every transition is moved up by 1.60 eV, which makes the least direct gap 3.73 eV, as in HSE06. That is also its band gap.", "The transition across r²SCAN's least direct gap, at Γ, is forbidden or nearly so: its Kane energy 2|p|²/m is under 0.01 eV. The first transition at that point whose mean Kane energy is 1 eV or more lies 2.68 eV higher.", "Some polarisation reaches 1 per μm at 3.82 eV, and at 4.09 eV all of them do, a spread of 0.27 eV. The first polarisation lies along c and the last perpendicular to the bc plane, 88° apart.", "Up to 11 eV, the mean ε₂, smoothed by 0.1 eV, has peaks of 2.1 at 4.9 eV, 1.9 at 5.7 eV, 3.0 at 7.0 eV and 3.5 at 8.7 eV.", "With an empty 5f shell, the real absorption can begin far under HSE06's gap. UO₃'s begins about 1 eV under it (Wei et al., Chem. Sci. 16, 6744, 2025), and uranyl salts absorb from 2.5 eV (Skrodzki et al., Sci. Rep. 8, 11629, 2018), though our HSE06 gives UO₂F₂ a gap of 5.0 eV. If p, d or f levels of uranium form a band edge, spin–orbit coupling mixes them, which can brighten a weak or forbidden transition, though not one that parity forbids, and can shrink the spread between polarisations. r²SCAN misplaces the f levels of uranium, so the transitions from or to them are unreliable.", "Spin–orbit coupling, which is left out, narrows the least direct gap by 0.51 eV, and may move the onsets by as much.", "A uranyl group also absorbs light from about 2.5 eV (Skrodzki et al., 2018, Sci. Rep. 8, 11629), by an excitation within the group, which a band gap leaves out.", "The remaining notes are on the crystal's structure and ground state.", "The ground state's band edges weren't searched for again with spin–orbit coupling, so its gap with that may be too wide."]}, "run_times": {"this_property": ["HSE06 single point with band energies (60 atoms, 6 k-points, bands at 6 k-points): 12 min on 32 vCPUs (Intel Xeon).", "r²SCAN single point with independent-particle optics (60 atoms, 18 k-points, 564 bands, k·p interpolation between the k-points): 2.6 min on 16 vCPUs (AMD EPYC).", "r²SCAN single point with independent-particle optics (60 atoms, 18 k-points, 1 k-point for the optics, 206 empty bands): 95 s on 16 vCPUs (AMD EPYC).", "Together these used 7.7 vCPU-hours."]}}